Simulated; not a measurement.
{"formula": "La2VRh3As4", "space_group": "P-4m2", "property": "plasma frequency and Fermi velocity", "method": {"name": "r²SCAN", "program": "The DFT code and BoltzTraP2 26.3.1", "known_error": "In our tests on 28 metals, its plasma frequencies missed the measured ones by 13% in the median and were mostly too high, most of all in the magnets Fe and FeSn, at 1.7 and 2.6 times the measured."}, "notes": ["BoltzTraP2 interpolated the bands from 156 irreducible k-points. The sums over the Fermi surface are at 300 K, without spin–orbit coupling. The plasma frequency is Drude's, unscreened. All electrons are taken to have one mean free path λ, which isn't calculated. Correlations that make electrons heavier are left out.", "These are the figures of the magnetic order that is given, and can change much with that order.", "The remaining notes are on the crystal's structure and ground state.", "r²SCAN can give a metal moments that are too large, or that the real one lacks, and can choose the wrong order."], "structure": {"cell": {"a": 4.356, "c": 9.988}, "sites": [["La", "2g", 0, 0.5, 0.2608], ["V", "1a", 0, 0, 0], ["Rh", "1b", 0.5, 0.5, 0], ["Rh", "2g", 0, 0.5, 0.6134], ["As", "1c", 0.5, 0.5, 0.5], ["As", "1d", 0, 0, 0.5], ["As", "2g", 0, 0.5, 0.8669]], "relaxed_in": "r²SCAN", "starting_structure": "a calculated one from the Alexandria database"}, "values": {"plasma_frequency_eV": 3.11, "rms_fermi_velocity_1e5_m_per_s": 4.26, "resistivity_times_mean_free_path_1e-16_ohm_m2": 23.8, "lowest_plasma_frequency_eV": 1.48, "highest_plasma_frequency_eV": 3.66, "resistivity_times_mean_free_path_along_best_axis_1e-16_ohm_m2": 17.7, "resistivity_times_mean_free_path_along_worst_axis_1e-16_ohm_m2": 75.0}, "ground_state": {"method": "r²SCAN", "program": "dft", "energy_above_hull_meV_per_atom": 41, "magnetic_order": "antiferromagnetic"}, "notes_on_the_results": {"notes": ["The plasma frequency is 3.66 eV in the ab plane and 1.48 along c, with a root mean square of 3.11. On their own k-mesh, these sums have 0.39 states per eV and atom at the Fermi level.", "The resistivity times λ is 17.7 × 10⁻¹⁶ Ω m² in the ab plane and 75.0 along c, with a harmonic mean of 23.8."]}, "run_times": {"this_property": ["r²SCAN single point with band energies, 5 runs (20 atoms, 256 k-points, spin-polarised): from 52 s (bands at 40 k-points) to 4.7 min (bands at 320 k-points) on 16 vCPUs (AMD EPYC), summing to 13 min.", "BoltzTraP2, band interpolation and Boltzmann transport, 3 runs (20 atoms, 24 bands): from 3 s (40 irreducible k-points) to 4 s (156 irreducible k-points) on 4 vCPUs (AMD EPYC), summing to 11 s.", "Together these used 3.6 vCPU-hours."]}}